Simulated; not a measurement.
{"series": "Reduction of Mo(VI) with n × fluoride, at a net charge of −2, to Mo(V), with a proton for each electron", "what_changes": "the number of ligands, n", "about": "These values are gathered from the members' own records, and the series may have further members that aren't given here. A pair of members is compared in the methods that have both. The methods disagree on it if two put it in opposite orders, each by more than any stated margin, and it's otherwise too close to tell if one is within that margin. Signs are counted likewise. A percentage is null where the mean size is within the margin. Agreement between methods doesn't show that they're right.", "quantities": [{"quantity": "standard potential against the hydrogen electrode, in V, with 12 outer waters", "methods_and_checks": ["Single points in def2-TZVPD and SMD water, with any CCSD(T) in a local approximation (DLPNO) and near its basis limit, on B3LYP-D4's structures and vibrations of the lowest forms that a learned potential proposed, at 25 °C. Any CCSD(T) has ωB97M-V's outer waters. All methods share their arrangements, which scatter by about 6 kJ/mol a solute, so small differences between members may be chance. Against 76 potentials that were measured, or follow from measured constants, ωB97M-V's values with 12 outer waters were 0.20 V off on average (34% of their mean size), with a mean error of +0.12. The other methods' average misses were: PBE0-D3(BJ) 0.19, r²SCAN-D4 0.31, CCSD(T) 0.08 (on 12). Between like-charged cases that differ only in the ion or the ligand, the 104 changes were off by 35% of their measured mean size, and 96% of the 83 of 0.2 V or more had the right sign. Within one oxidation state, the 46 changes were off by 14% of their measured mean size, and 100% of the 35 of 0.2 V or more had the right sign. The check of ωB97M-V, whose marks were 0.3 V, 50% and 85%, was passed."], "members": [{"member": "n = 1", "note": "[MoO₃F(OH)(H₂O)]²⁻ + H⁺ + e⁻ ⇌ [MoOF(OH)₄]²⁻.", "ωB97M-V": 0.2, "PBE0-D3(BJ)": 0.03, "r²SCAN-D4": -0.31}, {"member": "n = 2", "note": "[MoO₃F₂(H₂O)]²⁻ + H⁺ + e⁻ ⇌ [MoOF₂(OH)₃]²⁻.", "ωB97M-V": 0.19, "PBE0-D3(BJ)": 0.01, "r²SCAN-D4": -0.37}, {"member": "n = 3", "note": "[MoO₂F₃(OH)]²⁻ + H⁺ + e⁻ ⇌ [MoOF₃(OH)₂]²⁻.", "ωB97M-V": 0.34, "PBE0-D3(BJ)": 0.2, "r²SCAN-D4": -0.14}, {"member": "n = 4", "note": "[MoO₂F₄]²⁻ + H⁺ + e⁻ ⇌ [MoOF₄(OH)]²⁻.", "ωB97M-V": 0.35, "PBE0-D3(BJ)": 0.26, "r²SCAN-D4": -0.13}, {"member": "n = 5", "note": "[MoOF₅(OH)]²⁻ + H⁺ + e⁻ ⇌ [MoOF₅]²⁻ + H₂O.", "ωB97M-V": 1.49, "PBE0-D3(BJ)": 1.46, "r²SCAN-D4": 0.85}], "agreement": {"margin": 0.05, "all methods": {"on_each_member's_sign": {"agree": 1, "disagree": 4}, "on_each_pair's_order": {"agree": 8, "disagree": 0, "too_close_to_tell": 2}}, "PBE0-D3(BJ) against ωB97M-V": {"on_each_member's_sign": {"agree": 3, "disagree": 0, "too_close_to_tell": 2}, "on_each_pair's_order": {"agree": 8, "disagree": 0, "too_close_to_tell": 2}, "mean_difference": -0.122, "mean_absolute_difference_as_percent_of_the_mean_size": 23.7, "mean_absolute_difference_in_changes_between_members_as_percent_of_their_mean_size": 13.8}, "r²SCAN-D4 against ωB97M-V": {"on_each_member's_sign": {"agree": 1, "disagree": 4}, "on_each_pair's_order": {"agree": 8, "disagree": 0, "too_close_to_tell": 2}, "mean_difference": -0.534, "mean_absolute_difference_as_percent_of_the_mean_size": 103.9, "mean_absolute_difference_in_changes_between_members_as_percent_of_their_mean_size": 14.5}}}, {"quantity": "standard potential against the hydrogen electrode, in V, with no outer waters", "methods_and_checks": ["Single points in def2-TZVPD and SMD water, with any CCSD(T) in a local approximation (DLPNO) and near its basis limit, on B3LYP-D4's structures and vibrations of the lowest forms that a learned potential proposed, at 25 °C. Each species' form was chosen by ωB97M-V, allowing for outer waters, and so needn't be its lowest without them, or in another method. Against 76 potentials that were measured, or follow from measured constants, ωB97M-V's values with no outer waters were 0.47 V off on average (83% of their mean size), with a mean error of +0.43. The other methods' average misses were: PBE0-D3(BJ) 0.36, r²SCAN-D4 0.27, LC-ωPBE-D3(BJ) 0.44, CCSD(T) 0.29 (on 12). Between like-charged cases that differ only in the ion or the ligand, the 104 changes were off by 29% of their measured mean size, and 99% of the 83 of 0.2 V or more had the right sign. Within one oxidation state, the 46 changes were off by 18% of their measured mean size, and 100% of the 35 of 0.2 V or more had the right sign. The check of ωB97M-V, whose marks were 0.3 V, 50% and 85%, was missed."], "members": [{"member": "n = 1", "note": "[MoO₃F(OH)]²⁻ + H₂O + H⁺ + e⁻ ⇌ [MoOF(OH)₄]²⁻.", "ωB97M-V": -0.15, "PBE0-D3(BJ)": -0.4, "r²SCAN-D4": -0.68, "LC-ωPBE-D3(BJ)": -0.11}, {"member": "n = 2", "note": "[MoO₃F₂(H₂O)]²⁻ + H⁺ + e⁻ ⇌ [MoOF₂(OH)₃]²⁻.", "ωB97M-V": 0.17, "PBE0-D3(BJ)": -0.02, "r²SCAN-D4": -0.38, "LC-ωPBE-D3(BJ)": 0.26}, {"member": "n = 3", "note": "[MoO₂F₃(OH)]²⁻ + H⁺ + e⁻ ⇌ [MoOF₃(OH)₂]²⁻.", "ωB97M-V": 0.3, "PBE0-D3(BJ)": 0.15, "r²SCAN-D4": -0.23, "LC-ωPBE-D3(BJ)": 0.38}, {"member": "n = 4", "note": "[MoO₂F₄]²⁻ + H⁺ + e⁻ ⇌ [MoOF₄(OH)]²⁻.", "ωB97M-V": 0.36, "PBE0-D3(BJ)": 0.2, "r²SCAN-D4": -0.18, "LC-ωPBE-D3(BJ)": 0.43}, {"member": "n = 5", "note": "[MoOF₅(OH)]²⁻ + H⁺ + e⁻ ⇌ [MoOF₅]²⁻ + H₂O.", "ωB97M-V": 1.57, "PBE0-D3(BJ)": 1.45, "r²SCAN-D4": 0.87, "LC-ωPBE-D3(BJ)": 1.74}], "agreement": {"margin": 0.05, "all methods": {"on_each_member's_sign": {"agree": 2, "disagree": 3}, "on_each_pair's_order": {"agree": 9, "disagree": 0, "too_close_to_tell": 1}}, "PBE0-D3(BJ) against ωB97M-V": {"on_each_member's_sign": {"agree": 4, "disagree": 0, "too_close_to_tell": 1}, "on_each_pair's_order": {"agree": 9, "disagree": 0, "too_close_to_tell": 1}, "mean_difference": -0.174, "mean_absolute_difference_as_percent_of_the_mean_size": 34.1, "mean_absolute_difference_in_changes_between_members_as_percent_of_their_mean_size": 8.3}, "r²SCAN-D4 against ωB97M-V": {"on_each_member's_sign": {"agree": 2, "disagree": 3}, "on_each_pair's_order": {"agree": 9, "disagree": 0, "too_close_to_tell": 1}, "mean_difference": -0.57, "mean_absolute_difference_as_percent_of_the_mean_size": 111.8, "mean_absolute_difference_in_changes_between_members_as_percent_of_their_mean_size": 9.9}, "LC-ωPBE-D3(BJ) against ωB97M-V": {"on_each_member's_sign": {"agree": 5, "disagree": 0}, "on_each_pair's_order": {"agree": 9, "disagree": 0, "too_close_to_tell": 1}, "mean_difference": 0.09, "mean_absolute_difference_as_percent_of_the_mean_size": 17.6, "mean_absolute_difference_in_changes_between_members_as_percent_of_their_mean_size": 7.7}}}]}